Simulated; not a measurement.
{"formula": "Ba4CaMn2O9", "space_group": "P321", "property": "refractive index and optical absorption", "method": {"name": "r²SCAN+U by independent particles, moved to HSE06's gap, without excitons, local fields, phonons or spin–orbit coupling", "program": "dft", "known_error": "We have no test on magnets, and in our tests on 54 other crystals with direct gaps over 1.2 eV, it missed the refractive index measured below the gap by 3% on average."}, "notes": ["In a magnet one shift for all transitions is crude, and those within an ion's own shell, which colour many such crystals, are missing.", "The onsets share the error of HSE06's gap. In our tests on 44 magnetic insulators of 3d metals, HSE06 missed the measured gap, mostly an edge of absorption, by 0.7 eV on average, and was usually too wide.", "The remaining notes are on the crystal's structure and ground state.", "In our tests on oxides, the gap in r²SCAN with a U missed measured ones by 0.5 eV on average, and was about as often too wide as too narrow.", "r²SCAN+U can choose the wrong magnetic order, or give one to a crystal that really has none."], "values": {"refractive_index_at_long_wavelengths": 2.08, "electronic_permittivity": 4.34, "refractive_index_at_589_nm": 2.15, "refractive_index_at_589_nm_by_polarisation": {"across c": 2.12, "along c": 2.21}, "birefringence_at_long_wavelengths": 0.075, "birefringence_at_589_nm": 0.09, "abbe_number": 21, "onset_of_direct_absorption_at_1_per_μm_eV": 4.18, "onset_above_band_gap_eV": 0.06, "onset_of_direct_absorption_at_10_per_μm_eV": 4.28, "direct_absorption_at_589_nm_per_μm": 0, "efficiency_of_an_ideal_solar_cell_0.5_μm_thick_by_direct_absorption_percent": 0.0}, "structure": {"cell": {"a": 10.131, "c": 8.201}, "sites": [["Ba", "3e", 0.3583, 0, 0], ["Ba", "3f", 0.3259, 0, 0.5], ["Ba", "6g", 0.0277, 0.6896, 0.7427], ["Ca", "1a", 0, 0, 0], ["Ca", "2d", "1/3", "2/3", 0.2468], ["Mn", "2c", 0, 0, 0.3427], ["Mn", "2d", "1/3", "2/3", 0.586], ["Mn", "2d", "1/3", "2/3", 0.9041], ["O", "3f", 0.8566, 0, 0.5], ["O", "6g", 0.0066, 0.1593, 0.2116], ["O", "6g", 0.181, 0.5261, 0.7457], ["O", "6g", 0.1855, 0.6793, 0.0355], ["O", "6g", 0.1851, 0.6761, 0.4568]], "relaxed_in": "r²SCAN+U (U = 1.7 eV on Mn)", "starting_structure": "a guess, made by putting other elements into another crystal's structure, and relaxing or resizing it with learned potentials"}, "ground_state": {"method": "r²SCAN+U", "program": "dft", "energy_above_hull_meV_per_atom": 0, "magnetic_order": "antiferromagnetic"}, "notes_on_the_results": {"notes": ["Every transition is moved up by 1.13 eV, which makes the least direct gap 4.12 eV, as in HSE06. That is also its band gap.", "The transition across r²SCAN+U's least direct gap, at Γ, is weak: its Kane energy 2|p|²/m is 0.06 eV, as a mean over polarisations (0.09 across c and 0.00 along c). That is summed over the 2 transitions within about 0.03 eV of the lowest. The first transition at that point whose mean Kane energy is 1 eV or more lies 1.60 eV higher.", "Up to 11 eV, the mean ε₂, smoothed by 0.1 eV, has 5 peaks, of which the lowest in energy and the most prominent are 4.1 at 4.5 eV, 5.9 at 6.0 eV, 6.4 at 6.6 eV and 4.4 at 8.1 eV."]}, "run_times": {"this_property": ["HSE06 single point with band energies (48 atoms, 12 k-points, bands at 3 k-points, spin-polarised): 2.8 min on 32 vCPUs (AMD EPYC).", "r²SCAN+U single point with independent-particle optics (48 atoms, 80 k-points, 457 bands, k·p interpolation between the k-points, spin-polarised): 6.2 min on 16 vCPUs (AMD EPYC).", "r²SCAN+U single point with independent-particle optics (48 atoms, 80 k-points, 1 k-point for the optics, 182 empty bands, spin-polarised): 5.1 min on 16 vCPUs (AMD EPYC).", "Together these used 4.5 vCPU-hours."]}}